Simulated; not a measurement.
{"formula": "K2Cu2TiTe4", "space_group": "C222", "property": "electric field gradients and quadrupole couplings", "method": {"name": "r²SCAN+rVV10", "program": "dft", "known_error": "In our tests on 74 crystals, 83 quadrupole couplings of various elements lay typically 10% from the measured ones, and within 25% four times in five, though small ones can be far off."}, "notes": ["The gradients are for atoms at rest. Vzz is the tensor's principal value of largest size. A coupling is the size of eQVzz/h, for the isotope's tabulated quadrupole moment Q (Stone, IAEA, INDC(NDS)-0833, 2021). A site's number counts its element's sites in the structure's order.", "Spin–orbit coupling is left out, which can move the gradients at and beside Te. In our tests it moved some heavy elements' by next to nothing, and Bi's in Bi₂Se₃ by over half.", "The remaining notes are on the crystal's structure and ground state.", "r²SCAN+rVV10 puts Cu's and Ag's filled d levels too high, so such a compound's gap is typically 0.6 to 1.1 eV too narrow, and can close."], "values": {"sites": {"K": {"Vzz_1e21_V_per_m2": -0.56, "asymmetry": 0.28, "isotope": "39K", "quadrupole_coupling_size_MHz": 0.811, "highest_NQR_line_MHz": 0.411}, "Cu1": {"Vzz_1e21_V_per_m2": 1.33, "asymmetry": 0.56, "Vzz_axis": "along b", "isotope": "63Cu", "quadrupole_coupling_size_MHz": 7.09, "highest_NQR_line_MHz": 3.72}, "Cu2": {"Vzz_1e21_V_per_m2": 1.38, "asymmetry": 0.55, "Vzz_axis": "along b", "isotope": "63Cu", "quadrupole_coupling_size_MHz": 7.35, "highest_NQR_line_MHz": 3.86}, "Ti": {"Vzz_1e21_V_per_m2": 0.45, "asymmetry": 0.02, "isotope": "49Ti", "quadrupole_coupling_size_MHz": 2.71, "highest_NQR_line_MHz": 0.58}, "Te": {"Vzz_1e21_V_per_m2": 13.5, "asymmetry": 0.66}}}, "structure": {"cell": {"a": 6.034, "b": 14.208, "c": 6.029}, "sites": [["K", "4k", 0.25, 0.25, 0.2474], ["Cu", "2a", 0, 0, 0], ["Cu", "2c", 0.5, 0, 0.5], ["Ti", "2b", 0, 0.5, 0], ["Te", "8l", 0.2516, 0.395, 0.7485]], "relaxed_in": "r²SCAN+rVV10", "starting_structure": "a guess, made by putting other elements into another crystal's structure, and relaxing or resizing it with learned potentials"}, "ground_state": {"method": "r²SCAN+rVV10", "program": "dft", "energy_above_hull_meV_per_atom": 0, "magnetic_order": "none"}, "notes_on_the_results": {"notes": ["By Löwdin's projections, Cu1's d orbitals hold 9.80 electrons, and dxy + dx²−y² − (dxz + dyz)/2 − dz² is −0.01, with z along the axis of Vzz; Cu2's d orbitals hold 9.80 electrons, and dxy + dx²−y² − (dxz + dyz)/2 − dz² is −0.01, with z along the axis of Vzz. These counts move charge from anions to cations, so they compare only between sites with like neighbours, and to about 0.03 electron. A positive imbalance makes Vzz more positive, but uneven p orbitals, which aren't counted, often outweigh it."]}, "run_times": {"this_property": ["r²SCAN+rVV10 single point with electric field gradients (9 atoms, 144 k-points): 49 s on 4 vCPUs (Intel Xeon).", "r²SCAN+rVV10 single point (9 atoms, 144 k-points): 50 s on 4 vCPUs (Intel Xeon).", "Together these used 6.6 vCPU-minutes."]}}